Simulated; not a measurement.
{"formula": "Au2Zn2In", "space_group": "I4/mmm", "property": "orbital make-up of the electronic states", "method": {"name": "r²SCAN, with Löwdin's projections of the states", "program": "our DFT code", "known_error": "In our tests on 61 crystals, our DFT code and VASP agreed within 0.05 eV on a centre and 1 point on a share nine times in ten, but another choice of orbitals often changes a share by 10 to 60% of itself, and typically moves a centre by 0.1 eV, or by 0.3 for an early metal's d and 0.7 for a metal's p."}, "notes": ["Our DFT code projects the states on free atoms' orbitals, made orthogonal by Löwdin's method, and our own script averages over energy, so counts and shares are approximate.", "A shell's centre is the mean energy of the middle 80% of its filled states, over all its element's atoms, and its marks are the means around their 10% and 90% points. Its count includes its share of the bonds, so a formally empty shell has one too.", "In our tests against measurement (in arXiv:1505.05245 and arXiv:2007.11150), r²SCAN put the d states of Zn and Cd 1.6 to 3.2 eV too high.", "Energies are from the Fermi level, and states are counted down to −12 eV, or −17 for Zn 3d, In 5s and In 5p. A shell may have gaps between its marks, so its centre is a mean and needn't be a level. Weight in a distant band can pull a mark far out, and the centre too.", "Densities of states are of both spins, and are converged to about 5%, except beside narrow peaks and in dips. Those at the Fermi level are averaged over about 0.1 eV, so beside a steep edge they take in its tail.", "These states are calculated without spin–orbit coupling, which would split Au 5d and In 5p."], "caution": "Some of these results are doubtful; see the notes after them.", "structure": {"cell": {"a": 3.733, "c": 13.183}, "sites": [["Au", "4e", 0, 0, 0.3924], ["Zn", "4d", 0, 0.5, 0.25], ["In", "2a", 0, 0, 0]], "relaxed_in": "r²SCAN", "starting_structure": "a calculated one from the Alexandria database"}, "values": {"filled_shells": {"Au 5d": {"electrons_per_atom": 9.7, "centre_eV": -5.05, "lower_mark_eV": -6.7, "upper_mark_eV": -3.9}, "Zn 3d": {"electrons_per_atom": 10.0, "centre_eV": -7.74, "lower_mark_eV": -8.3, "upper_mark_eV": -6.8}, "In 5s": {"electrons_per_atom": 1.5, "centre_eV": -5.05, "lower_mark_eV": -8.5, "upper_mark_eV": -0.8}, "In 5p": {"electrons_per_atom": 2.3, "centre_eV": -3.72, "lower_mark_eV": -7.8, "upper_mark_eV": -0.5}}, "states_at_the_fermi_level_per_eV_per_atom": 0.33, "mean_states_per_eV_per_atom_in_ranges_from_the_fermi_level": {"−1.5 to 0 eV": 0.3, "−0.3 to 0 eV": 0.33, "0 to 0.3 eV": 0.3, "0 to 1.5 eV": 0.3}, "shares_at_the_fermi_level_percent": {"In 5p": 29, "In 5s": 12, "Au 5d": 9, "Zn 3d": 1, "the rest": 49}, "states_at_the_fermi_level_per_eV_per_atom_of_its_element": {"Au 5d": 0.073, "Zn 3d": 0.006, "In 5s": 0.19, "In 5p": 0.47}}, "ground_state": {"method": "r²SCAN", "program": "our DFT code", "energy_above_hull_meV_per_atom": 58, "magnetic_order": "none"}, "notes_on_the_results": {"notes": ["Within 1.5 eV of the Fermi level the density of states, per eV and atom and averaged over about 0.1 eV, is highest (0.35) at −0.45 eV. Within 1.5 eV of the Fermi level it is lowest (0.21) at −1.15 eV.", "The rest of the states lies in shells that aren't named, such as most elements' outer s, or in no orbital, as between the atoms. At the Fermi level it is so large that the named shells are a poor description. Most metals' empty p shells aren't projected on, so their neighbours' counts and shares take in part of that weight."]}, "run_times": {"this_property": ["Our DFT code, r²SCAN single point with density of states (5 atoms, 10×10×10 k-mesh, 18×18×18 k-mesh for the density of states): 12 s on 16 vCPUs (AMD EPYC)."]}}